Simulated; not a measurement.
{"formula": "Mg3PtGa3Si2", "space_group": "P-62m", "property": "plasma frequency and Fermi velocity", "method": {"name": "r²SCAN", "program": "The DFT code and BoltzTraP2 26.3.1", "known_error": "In our tests on 28 metals, its plasma frequencies missed the measured ones by 13% in the median and were mostly too high, most of all in the magnets Fe and FeSn, at 1.7 and 2.6 times the measured."}, "notes": ["BoltzTraP2 interpolated the bands from 288 irreducible k-points. The sums over the Fermi surface are at 300 K, without spin–orbit coupling. The plasma frequency is Drude's, unscreened. All electrons are taken to have one mean free path λ, which isn't calculated. Correlations that make electrons heavier are left out."], "values": {"plasma_frequency_eV": 4.48, "rms_fermi_velocity_1e5_m_per_s": 8.75, "resistivity_times_mean_free_path_1e-16_ohm_m2": 22.5, "lowest_plasma_frequency_eV": 4.03, "highest_plasma_frequency_eV": 5.26, "resistivity_times_mean_free_path_along_best_axis_1e-16_ohm_m2": 17.7, "resistivity_times_mean_free_path_along_worst_axis_1e-16_ohm_m2": 26.1}, "structure": {"cell": {"a": 6.686, "c": 3.972}, "sites": [["Mg", "3f", 0.403, 0, 0], ["Pt", "1a", 0, 0, 0], ["Ga", "3g", 0.7461, 0, 0.5], ["Si", "2d", "1/3", "2/3", 0.5]], "relaxed_in": "r²SCAN", "starting_structure": "a calculated one from the Alexandria database"}, "ground_state": {"method": "r²SCAN", "program": "dft", "energy_above_hull_meV_per_atom": 23, "magnetic_order": "none"}, "notes_on_the_results": {"notes": ["The plasma frequency is 4.03 eV in the ab plane and 5.26 along c, with a root mean square of 4.48. On their own k-mesh, these sums have 0.17 states per eV and atom at the Fermi level.", "The resistivity times λ is 26.1 × 10⁻¹⁶ Ω m² in the ab plane and 17.7 along c, with a harmonic mean of 22.5."]}, "run_times": {"this_property": ["r²SCAN single point with band energies, 2 runs (9 atoms, 360 k-points): 16 s (bands at 56 k-points) and 28 s (bands at 126 k-points) on 4 vCPUs (AMD EPYC).", "r²SCAN single point with band energies, 3 runs (9 atoms, 360 k-points): from 13 s (bands at 288 k-points) to 18 s (bands at 320 k-points) on 16 vCPUs (AMD EPYC), summing to 47 s.", "BoltzTraP2, band interpolation and Boltzmann transport, 3 runs (9 atoms, 5 bands): from 9 s (288 irreducible k-points) to 12 s (126 irreducible k-points) on 4 vCPUs (Intel Xeon), summing to 33 s.", "Together these used 18 vCPU-minutes."]}}